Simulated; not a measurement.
{"formula": "NaLuP2S6", "space_group": "P-1", "property": "spin–orbit splittings at the band edges", "method": {"name": "r²SCAN with spin–orbit coupling", "program": "dft", "known_error": "In our tests on 11 semiconductors with no atom heavier than tellurium, r²SCAN's split-off energies were typically 5% under the measured ones (in Carrier and Wei, arXiv:cond-mat/0403409), while its gaps are usually too narrow, and its spin splittings have had only one test against measurement (Sakano et al., arXiv:1205.3005)."}, "notes": ["The bands, and so the gap, were made self-consistent with spin–orbit coupling, with no atom moved.", "The crystal has an inversion, which with time reversal keeps every level twofold, so no band's spins are split.", "Coordinates of k are in the reciprocal axes of the conventional cell.", "The remaining notes are on the crystal's structure and ground state.", "The gap in r²SCAN is typically 20 to 30% too narrow, by our tests."], "values": {"r²SCAN_gap_without_the_coupling_eV": 2.9, "r²SCAN_gap_with_the_coupling_eV": 2.9, "valence_top_at": "zone-boundary point k = (0.5, 0.5, 0)", "conduction_bottom_at": "zone-boundary point k = (0.5, 0, 0.5)", "valence_spin_splitting_meV": 0, "valence_spin_splitting_coefficient_α_eV_Å": 0, "conduction_spin_splitting_meV": 0, "conduction_spin_splitting_coefficient_α_eV_Å": 0}, "structure": {"cell": {"a": 6.839, "b": 7.043, "c": 9.269, "alpha": 86.8, "beta": 87.64, "gamma": 88.15}, "sites": [["Na", "2i", 0.031, 0.1074, 0.228], ["Lu", "2i", 0.4644, 0.6165, 0.2387], ["P", "2i", 0.1537, 0.5358, 0.5217], ["P", "2i", 0.4335, 0.8924, 0.9354], ["S", "2i", 0.1634, 0.5259, 0.7405], ["S", "2i", 0.1996, 0.7968, 0.0565], ["S", "2i", 0.2048, 0.7919, 0.4236], ["S", "2i", 0.3302, 0.3339, 0.4325], ["S", "2i", 0.355, 0.3199, 0.0581], ["S", "2i", 0.3758, 0.0244, 0.7437]], "relaxed_in": "r²SCAN", "starting_structure": "a measured one from the Crystallography Open Database"}, "ground_state": {"method": "r²SCAN", "program": "dft", "energy_above_hull_meV_per_atom": 0, "magnetic_order": "none"}, "notes_on_the_results": {"notes": ["Without the coupling, neither edge is a threefold level that lies clear of the other bands, so no split-off energy is given."]}, "run_times": {"this_property": ["r²SCAN+SOC single point with band energies (20 atoms, 24 k-points, with a search for the band edges): 17 min on 16 vCPUs (Intel Xeon)."]}}